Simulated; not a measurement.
{"formula": "TiCoIn", "space_group": "Cmcm", "property": "magnetic ground state among collinear orders", "method": {"name": "r²SCAN", "program": "dft", "known_error": "On metals of V to Ni other than oxides and halides in our tests, it told rightly whether a magnet has a net moment or is an antiferromagnet in 82 of 96, made strong magnets' net moments 14% too large on average, and gave moments to 13 of 22 that have no magnetic order. Its competing phases and elements may have used any of our builds. Put on one zero, their energies agreed within 0.13 meV per atom in nine of ten, but about one magnetic run in fifty ended in another state."}, "notes": ["The moments are spins alone, and a site's is that within a sphere whose radius is about 0.4 of its atom's shortest bond.", "r²SCAN puts the magnetic metals Cr, Fe and Co too low in energy beside many of their compounds, so one that has been made can seem unstable, most of all where that element is among its competing phases.", "Plain r²SCAN's moments in the antiferromagnetic metals that we tested were about right where the measured ones are large, but 1 to 2 μB too high where those are about 2 μB or less. Plain r²SCAN also gives moments, small or large, to many metals that have no magnetic order."], "caution": "Some of these results are doubtful; see the notes after them.", "structure": {"cell": {"a": 3.045, "b": 16.75, "c": 3.976}, "sites": [["Ti", "4c", 0, 0.0726, 0.25], ["Co", "4c", 0, 0.4538, 0.25], ["In", "4c", 0, 0.3027, 0.25]], "relaxed_in": "r²SCAN", "starting_structure": "a calculated one from the Alexandria database"}, "values": {"magnetic_order": "antiferromagnetic", "kind_of_order_is_decided_in_this_method": true, "net_moment_μB_per_formula_unit": 0.0, "site_moments_μB": {"Ti": [0.13, -0.13], "Co": [0.88, -0.88]}, "list_of_orders": [{"order": "the ground state's order (spins opposed in all of the Co–Co pairs at 2.53 Å and half at 7.26 Å)", "energy_meV_per_magnetic_atom": -11.1}, {"order": "spins opposed in all of the Co–Co pairs at 2.53 Å and none at 7.26 Å", "energy_meV_per_magnetic_atom": -6.3}, {"order": "spins opposed in half of the Co–Co pairs at 2.53 Å and 3/4 at 7.26 Å", "energy_meV_per_magnetic_atom": -1.6}, {"order": "spins opposed in all of the Co–Ti pairs at 2.49 Å, none of the Co–Co pairs at 2.53 Å, 4/5 of the Co–Ti pairs at 6.37 Å and half of the Co–Co pairs at 7.26 Å (0.3 μB on Ti)", "energy_meV_per_magnetic_atom": 0.0}, {"order": "parallel spins (0.3 μB on Ti)", "energy_meV_per_magnetic_atom": 0}]}, "ground_state": {"method": "r²SCAN", "program": "dft", "energy_above_hull_meV_per_atom": 140}, "notes_on_the_results": {"notes": ["By their coarse meshes of k-points, the list's energies can be several meV off.", "Spins are opposed in all of the Co–Co pairs at 2.52 Å and in none at 3.05 Å. The spins form alternating (001) layers, 2.0 Å apart.", "This is the lowest state found from 22 collinear starts. The list's distances and energies, per Co, are from rougher runs with fewer k-points, on the structure relaxed from parallel spins. With the two compared states relaxed and with the full k-points, this state lies 8.3 meV per Co below parallel spins. The list leaves out further states, from +47 up."]}}